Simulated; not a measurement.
{"material": "VNi₂Ga on 4H-SiC(0001)", "family": "contacts to silicon carbide", "design": {"semiconductor": "4H-SiC", "face": "(0001)", "contact": "VNi2Ga"}, "name": "VNi₂Ga on 4H-SiC(0001)", "semiconductor": "4H-SiC", "semiconductor_face": "(0001)", "contact": "VNi2Ga", "contact_structure": "relaxed from COD 1522462", "contact_space_group": "Fm-3m", "spin": "none, so any magnetic order is left out", "terminating_element": null, "segregated_element": null, "method": "Periodic cells of alternating semiconductor and contact, each with two interfaces and its own orientation of the contact, which takes the strain. The learned potential PET-MAD chose each cell's endings and arrangement. Our DFT code then relaxed all but the semiconductor's middle in r²SCAN (PAW, 480 eV). A barrier joins r²SCAN's Fermi level to the bulk's HSE06 band edges through the electrostatic potential in that middle, with spin–orbit coupling in the valence edge. It is the named face's, and the interface energy is the mean of that face's and the opposite one's. The interface energy is against the bulk semiconductor and the strained contact, whose strain energy is the learned potential's, at the chemical potentials given, which are in the middle of any range that is left free, and against the pure element for any added atoms. That with no reservoir has each cell at the potentials that favour it least, of those that the two crystals allow. A relaxation has settled once its forces are under 0.12 eV/Å and the next step promises under 0.03 eV, or once they are under 0.35 eV/Å and two steps have gained under 0.03 eV.", "check_against_measurements": {"summary": "This method failed its comparison with measurements on such contacts. Against 8 published barriers of cleanly laid or reacted contacts on bare 6H-SiC, it was 0.39 eV off (root mean square), and 0.18 eV too high on average. Seven more, on oxygen-covered 3C-SiC, were 0.71 eV too low. Over all 15, the difference between two contacts was 0.51 eV off, which is worse than the 0.41 eV of predicting none, and had the right sign in only 12 of 23 pairs that differ by 0.2 eV or more. Most compounds, and interface energies, are unchecked. The calculated gaps are 0.11 to 0.14 eV under the measured ones in Hara's thesis (Kyoto University). So these values are this method's, and aren't known to be a real contact's.", "properties": {}}, "notes": ["with one cell, the barrier is that of the arrangement found, and another search could give a different one", "on this polar face the barrier is rough, as the potential's slope in the semiconductor's middle is followed in a straight line to the face", "every interface is clean and at 0 K; the search lets the outer 3 to 4 Å of each crystal mix, which for a reactive metal can take up most or all of the contact, as that may be only 11 Å thick", "the search is short and can miss the lowest arrangement, and the barriers have no image lowering or band bending", "the k-mesh is shifted to leave out the zone's centre, so states at a band's very edge aren't sampled; a negative barrier means that the Fermi level lies in the band, and its size is rough", "VASP supplied the band edges' small steps from the k-mesh to the true extrema, and the spin–orbit shift", "the search could add or remove outer atoms, so the element that meets the contact needn't be the one that usually ends this face"], "electron_barrier_eV": 0.79, "hole_barrier_eV": 2.35, "hse06_band_gap_eV": 3.14, "interface_energy_J_per_m2": 1.58, "interface_energy_with_no_reservoir_J_per_m2": 2.27, "values_are": "means over the cells", "cells_without_a_result": 0, "barrier_standard_error_eV": 0.27, "barrier_standard_error_is": "from the 0.27 eV by which such a contact's cells usually scatter", "chemical_potentials_against_the_elements_eV": {"Si": -0.36, "C": -0.36, "V": -0.41, "Ni": -0.2, "Ga": -0.41}, "cells": [{"contact_face": "(111)", "contact_strains_percent": [0.2, 0.2], "area_angstrom2": 57.4, "formula": "C56Ga16Ni37Si63V15", "electron_barrier_eV": 0.79, "hole_barrier_eV": 2.35, "interface_energy_J_per_m2": 1.58, "rough_electron_barrier_at_the_opposite_face_eV": 1.6, "k_mesh": [4, 4, 1], "largest_force_eV_per_angstrom": 0.045, "relaxation_settled": true, "thickest_mixed_layer_angstrom": 0.0, "contact_atoms": 68, "contact_atoms_over_3.6_angstrom_from_the_semiconductors": 45, "structure_from_the_learned_potential": {"lattice_angstrom": [[-1.538, 7.991, 0.0], [-6.152, -5.327, 0.0], [-2.384, 0.59, 36.102]], "species": ["Ga", "Ga", "Ga", "Ga", "Ni", "Ni", "Ni", "Ni", "V", "V", "V", "Ni", "Ni", "Ni", "Ni", "Si", "Si", "Si", "Si", "Si", "Si", "Si", "C", "C", "C", "C", "C", "C", "C", "Si", "Si", "Si", "Si", "Si", "Si", "Si", "C", "C", "C", "C", "C", "C", "C", "Si", "Si", "Si", "Si", "Si", "Si", "Si", "C", "C", "C", "C", "C", "C", "C", "Si", "Si", "Si", "Si", "Si", "Si", "Si", "C", "C", "C", "C", "C", "C", "C", "Si", "Si", "Si", "Si", "Si", "Si", "Si", "C", "C", "C", "C", "C", "C", "C", "Si", "Si", "Si", "Si", "Si", "Si", "Si", "C", "C", "C", "C", "C", "C", "C", "Si", "Si", "Si", "Si", "Si", "Si", "Si", "C", "C", "C", "C", "C", "C", "C", "Si", "Si", "Si", "Si", "Si", "Si", "Si", "C", "C", "C", "C", "C", "C", "C", "Si", "Si", "Si", "Si", "Si", "Si", "Si", "Ni", "Ni", "Ni", "Ni", "Ni", "Ga", "Ga", "Ga", "Ga", "Ni", "Ni", "Ni", "Ni", "V", "V", "V", "V", "Ni", "Ni", "Ni", "Ni", "Ga", "Ga", "Ga", "Ga", "Ni", "Ni", "Ni", "Ni", "V", "V", "V", "V", "Ni", "Ni", "Ni", "Ni", "Ga", "Ga", "Ga", "Ga", "Ni", "Ni", "Ni", "Ni", "V", "V", "V", "V", "Ni", "Ni", "Ni", "Ni"], "cartesian_positions_angstrom": [[-4.498, 4.27, -13.237], [-3.708, 0.449, -13.221], [-0.589, 2.854, -13.156], [-1.52, 6.939, -13.208], [-5.442, 2.06, -12.433], [-2.121, 4.686, -12.478], [-4.531, -1.667, -12.447], [-1.423, 0.681, -12.21], [-6.132, -0.061, -11.554], [-4.789, -3.878, -11.387], [-2.381, -1.994, -11.361], [-3.623, 3.176, -11.053], [-0.775, 3.069, -10.776], [-3.794, 0.433, -10.801], [-1.501, 7.11, -10.779], [-5.569, 1.931, -9.937], [-1.968, 4.8, -9.939], [-4.722, -1.416, -9.92], [-2.544, 1.876, -9.65], [-1.875, -0.497, -9.639], [-4.695, 4.504, -9.634], [-6.31, -4.053, -9.621], [-6.054, 1.797, -7.976], [-1.608, 4.499, -7.977], [-4.636, -0.979, -7.966], [-3.007, 1.814, -7.806], [-1.605, -0.848, -7.795], [-4.621, 4.442, -7.792], [-6.15, -3.634, -7.787], [-1.523, 6.258, -7.342], [-4.577, 0.853, -7.332], [-6.199, -1.79, -7.332], [-3.068, 3.583, -7.215], [-6.129, 3.52, -7.205], [-3.108, -1.78, -7.202], [-1.539, 0.887, -7.12], [-1.539, 0.888, -5.276], [-3.071, 3.564, -5.334], [-6.168, -1.773, -5.399], [-1.525, 6.228, -5.404], [-3.089, -1.777, -5.327], [-4.604, 0.873, -5.4], [-6.144, 3.538, -5.328], [-6.147, -3.545, -4.719], [-1.532, 4.452, -4.738], [-4.628, -0.888, -4.736], [-6.143, 1.762, -4.737], [-1.532, -0.897, -4.719], [-3.084, 1.778, -4.718], [-4.614, 4.438, -4.71], [-6.152, -3.552, -2.836], [-1.538, 4.44, -2.836], [-4.614, -0.888, -2.836], [-6.152, 1.776, -2.836], [-1.538, -0.888, -2.836], [-3.076, 1.776, -2.836], [-4.614, 4.44, -2.836], [-4.614, -2.664, -2.205], [-6.152, 0.0, -2.205], [-3.076, 0.0, -2.205], [-4.614, 2.664, -2.205], [0.0, 0.0, -2.205], [-1.538, 2.664, -2.205], [-3.076, 5.327, -2.205], [-4.614, -2.664, -0.312], [-6.152, 0.0, -0.312], [-3.076, 0.0, -0.312], [-4.614, 2.664, -0.312], [0.0, 0.0, -0.312], [-1.538, 2.664, -0.312], [-3.076, 5.327, -0.312], [-6.152, -3.552, 0.312], [-1.538, 4.44, 0.312], [-4.614, -0.888, 0.312], [-6.152, 1.776, 0.312], [-1.538, -0.888, 0.312], [-3.076, 1.776, 0.312], [-4.614, 4.44, 0.312], [-6.152, -3.552, 2.199], [-1.538, 4.44, 2.199], [-4.614, -0.888, 2.199], [-6.152, 1.776, 2.199], [-1.538, -0.888, 2.199], [-3.076, 1.776, 2.199], [-4.614, 4.44, 2.199], [-1.538, 0.888, 2.83], [-3.076, 3.552, 2.83], [-6.152, -1.776, 2.83], [-1.538, 6.215, 2.83], [-3.076, -1.776, 2.83], [-4.614, 0.888, 2.83], [-6.152, 3.552, 2.83], [-1.54, 0.888, 4.733], [-3.075, 3.553, 4.732], [-6.154, -1.772, 4.729], [-1.536, 6.215, 4.734], [-3.075, -1.778, 4.729], [-4.61, 0.891, 4.729], [-6.151, 3.556, 4.733], [-6.155, -3.546, 5.343], [-1.54, 4.439, 5.352], [-4.613, -0.886, 5.34], [-6.146, 1.778, 5.343], [-1.539, -0.892, 5.344], [-3.075, 1.78, 5.352], [-4.61, 4.439, 5.351], [-4.612, -0.886, 7.228], [-6.158, -3.544, 7.241], [-6.142, 1.781, 7.241], [-1.539, -0.894, 7.242], [-4.606, 4.439, 7.26], [-3.076, 1.784, 7.262], [-1.544, 4.436, 7.262], [-7.688, 2.665, 7.826], [-4.611, -2.657, 7.853], [-6.148, -0.003, 7.854], [-3.081, 0.002, 7.86], [-4.613, 2.669, 7.885], [-3.072, 5.328, 7.886], [-1.541, 2.663, 7.888], [-7.692, 2.665, 9.694], [-4.612, -2.651, 9.738], [-6.146, -0.009, 9.74], [-3.089, 0.003, 9.75], [-4.6, 2.652, 9.837], [-3.1, 5.324, 9.842], [-1.539, 2.686, 9.844], [-6.166, 1.747, 10.345], [-6.118, -3.548, 10.343], [-1.556, -0.858, 10.354], [-4.655, 4.465, 10.44], [-4.617, -0.888, 10.437], [-1.502, 4.464, 10.443], [-3.083, 1.736, 10.455], [-7.675, 2.667, 11.785], [-5.144, 3.007, 12.101], [-1.538, 2.03, 12.096], [-2.483, 5.642, 12.115], [-4.592, -0.895, 12.631], [-6.199, 0.908, 12.971], [-5.348, -3.185, 12.966], [-2.227, -0.401, 12.99], [-3.05, 3.563, 13.099], [-3.78, 1.345, 13.641], [-6.906, -1.314, 13.707], [-4.612, 5.294, 13.685], [-7.661, 2.662, 14.155], [-5.33, 3.074, 14.588], [-1.502, 1.805, 14.585], [-2.312, 5.768, 14.6], [-4.575, -0.87, 14.809], [-3.039, 3.55, 15.577], [-6.209, 0.91, 15.474], [-2.201, -0.377, 15.494], [-5.323, -3.186, 15.459], [-3.845, 1.325, 16.251], [-6.861, -1.355, 16.253], [-4.569, 5.362, 16.239], [-7.646, 2.671, 16.486], [-4.574, -0.889, 17.27], [-1.571, 1.803, 17.087], [-5.28, 3.154, 17.094], [-2.268, 5.708, 17.104], [-5.357, -3.113, 17.944], [-2.266, -0.445, 17.958], [-6.113, 0.897, 17.944], [-3.034, 3.552, 18.003], [-3.819, 1.308, 18.793], [-6.83, -1.315, 18.762], [-4.61, 5.339, 18.743], [-7.657, 2.655, 18.917], [-4.558, -0.887, 19.708], [-1.52, 1.802, 19.594], [-5.329, 3.106, 19.6], [-2.284, 5.736, 19.608], [-5.364, -3.141, 20.394], [-2.214, -0.415, 20.418], [-6.122, 0.887, 20.384], [-3.068, 3.535, 20.495], [-7.628, 2.654, 21.29], [-4.596, 5.349, 21.25], [-6.892, -1.343, 21.262], [-3.815, 1.319, 21.335], [-4.669, -0.846, 22.213], [-1.489, 1.679, 22.071], [-5.255, 3.169, 22.069], [-2.287, 5.736, 22.096]]}, "structure_relaxed_in_r2scan": {"lattice_angstrom": [[-1.538, 7.991, 0.0], [-6.152, -5.327, 0.0], [-2.376, 0.643, 36.114]], "species": ["Ga", "Ga", "Ga", "Ga", "Ni", "Ni", "Ni", "Ni", "V", "V", "V", "Ni", "Ni", "Ni", "Ni", "Si", "Si", "Si", "Si", "Si", "Si", "Si", "C", "C", "C", "C", "C", "C", "C", "Si", "Si", "Si", "Si", "Si", "Si", "Si", "C", "C", "C", "C", "C", "C", "C", "Si", "Si", "Si", "Si", "Si", "Si", "Si", "C", "C", "C", "C", "C", "C", "C", "Si", "Si", "Si", "Si", "Si", "Si", "Si", "C", "C", "C", "C", "C", "C", "C", "Si", "Si", "Si", "Si", "Si", "Si", "Si", "C", "C", "C", "C", "C", "C", "C", "Si", "Si", "Si", "Si", "Si", "Si", "Si", "C", "C", "C", "C", "C", "C", "C", "Si", "Si", "Si", "Si", "Si", "Si", "Si", "C", "C", "C", "C", "C", "C", "C", "Si", "Si", "Si", "Si", "Si", "Si", "Si", "C", "C", "C", "C", "C", "C", "C", "Si", "Si", "Si", "Si", "Si", "Si", "Si", "Ni", "Ni", "Ni", "Ni", "Ni", "Ga", "Ga", "Ga", "Ga", "Ni", "Ni", "Ni", "Ni", "V", "V", "V", "V", "Ni", "Ni", "Ni", "Ni", "Ga", "Ga", "Ga", "Ga", "Ni", "Ni", "Ni", "Ni", "V", "V", "V", "V", "Ni", "Ni", "Ni", "Ni", "Ga", "Ga", "Ga", "Ga", "Ni", "Ni", "Ni", "Ni", "V", "V", "V", "V", "Ni", "Ni", "Ni", "Ni"], "cartesian_positions_angstrom": [[-4.469, 4.216, -13.255], [-3.722, 0.434, -13.213], [-0.635, 2.838, -13.18], [-1.541, 6.909, -13.248], [-5.487, 2.062, -12.447], [-2.122, 4.698, -12.498], [-4.595, -1.671, -12.464], [-1.42, 0.644, -12.32], [-6.124, -0.049, -11.581], [-4.753, -3.88, -11.382], [-2.425, -2.01, -11.372], [-3.61, 3.191, -11.027], [-0.718, 3.109, -10.781], [-3.835, 0.484, -10.807], [-1.53, 7.073, -10.806], [-5.62, 1.953, -9.925], [-1.956, 4.786, -9.935], [-4.728, -1.364, -9.902], [-2.524, 1.854, -9.653], [-1.88, -0.502, -9.651], [-4.689, 4.51, -9.62], [-6.315, -4.037, -9.631], [-6.056, 1.803, -7.973], [-1.609, 4.499, -7.978], [-4.633, -0.974, -7.958], [-2.998, 1.816, -7.814], [-1.606, -0.846, -7.807], [-4.619, 4.444, -7.787], [-6.147, -3.634, -7.794], [-1.528, 6.259, -7.342], [-4.573, 0.861, -7.333], [-6.197, -1.791, -7.332], [-3.068, 3.582, -7.218], [-6.128, 3.526, -7.205], [-3.103, -1.779, -7.204], [-1.536, 0.889, -7.124], [-1.538, 0.888, -5.276], [-3.071, 3.563, -5.331], [-6.168, -1.774, -5.393], [-1.526, 6.231, -5.398], [-3.087, -1.777, -5.323], [-4.603, 0.874, -5.393], [-6.143, 3.541, -5.323], [-6.147, -3.546, -4.721], [-1.533, 4.452, -4.74], [-4.625, -0.888, -4.738], [-6.142, 1.765, -4.738], [-1.534, -0.894, -4.721], [-3.081, 1.778, -4.721], [-4.612, 4.439, -4.713], [-6.152, -3.552, -2.836], [-1.538, 4.44, -2.836], [-4.614, -0.888, -2.836], [-6.152, 1.776, -2.836], [-1.538, -0.888, -2.836], [-3.076, 1.776, -2.836], [-4.614, 4.44, -2.836], [-4.614, -2.664, -2.205], [-6.152, 0.0, -2.205], [-3.076, 0.0, -2.205], [-4.614, 2.664, -2.205], [0.0, 0.0, -2.205], [-1.538, 2.664, -2.205], [-3.076, 5.327, -2.205], [-4.614, -2.664, -0.312], [-6.152, 0.0, -0.312], [-3.076, 0.0, -0.312], [-4.614, 2.664, -0.312], [0.0, 0.0, -0.312], [-1.538, 2.664, -0.312], [-3.076, 5.327, -0.312], [-6.152, -3.552, 0.312], [-1.538, 4.44, 0.312], [-4.614, -0.888, 0.312], [-6.152, 1.776, 0.312], [-1.538, -0.888, 0.312], [-3.076, 1.776, 0.312], [-4.614, 4.44, 0.312], [-6.152, -3.552, 2.199], [-1.538, 4.44, 2.199], [-4.614, -0.888, 2.199], [-6.152, 1.776, 2.199], [-1.538, -0.888, 2.199], [-3.076, 1.776, 2.199], [-4.614, 4.44, 2.199], [-1.538, 0.888, 2.83], [-3.076, 3.552, 2.83], [-6.152, -1.776, 2.83], [-1.538, 6.215, 2.83], [-3.076, -1.776, 2.83], [-4.614, 0.888, 2.83], [-6.152, 3.552, 2.83], [-1.54, 0.886, 4.732], [-3.076, 3.551, 4.728], [-6.155, -1.774, 4.728], [-1.535, 6.214, 4.732], [-3.075, -1.779, 4.727], [-4.61, 0.89, 4.727], [-6.152, 3.555, 4.732], [-6.156, -3.547, 5.347], [-1.541, 4.437, 5.353], [-4.613, -0.888, 5.342], [-6.145, 1.779, 5.347], [-1.538, -0.893, 5.348], [-3.075, 1.78, 5.354], [-4.61, 4.438, 5.353], [-4.612, -0.888, 7.222], [-6.158, -3.547, 7.241], [-6.143, 1.78, 7.24], [-1.538, -0.895, 7.242], [-4.607, 4.437, 7.256], [-3.075, 1.783, 7.258], [-1.543, 4.436, 7.256], [-7.688, 2.664, 7.84], [-4.609, -2.658, 7.86], [-6.147, -0.005, 7.857], [-3.081, 0.001, 7.864], [-4.612, 2.666, 7.891], [-3.075, 5.327, 7.889], [-1.538, 2.664, 7.891], [-7.687, 2.664, 9.704], [-4.606, -2.655, 9.737], [-6.145, -0.01, 9.732], [-3.085, 0.003, 9.744], [-4.591, 2.643, 9.833], [-3.105, 5.323, 9.831], [-1.528, 2.693, 9.835], [-6.161, 1.736, 10.352], [-6.111, -3.543, 10.356], [-1.561, -0.858, 10.358], [-4.659, 4.459, 10.445], [-4.616, -0.888, 10.455], [-1.499, 4.475, 10.437], [-3.067, 1.73, 10.451], [-7.679, 2.657, 11.771], [-5.134, 3.0, 12.091], [-1.557, 2.006, 12.108], [-2.482, 5.616, 12.107], [-4.608, -0.888, 12.632], [-6.18, 0.914, 13.0], [-5.381, -3.172, 12.985], [-2.242, -0.443, 13.011], [-3.05, 3.545, 13.105], [-3.764, 1.322, 13.648], [-6.924, -1.29, 13.707], [-4.635, 5.263, 13.627], [-7.667, 2.652, 14.143], [-5.349, 3.084, 14.554], [-1.501, 1.777, 14.573], [-2.309, 5.769, 14.568], [-4.577, -0.899, 14.81], [-3.03, 3.528, 15.551], [-6.221, 0.892, 15.507], [-2.217, -0.368, 15.515], [-5.327, -3.203, 15.479], [-3.862, 1.33, 16.235], [-6.86, -1.376, 16.242], [-4.555, 5.359, 16.205], [-7.655, 2.655, 16.476], [-4.564, -0.872, 17.291], [-1.572, 1.787, 17.097], [-5.3, 3.176, 17.046], [-2.26, 5.686, 17.084], [-5.348, -3.109, 17.942], [-2.256, -0.454, 17.949], [-6.118, 0.891, 17.95], [-3.047, 3.537, 17.963], [-3.802, 1.258, 18.765], [-6.875, -1.342, 18.739], [-4.597, 5.342, 18.713], [-7.654, 2.671, 18.898], [-4.582, -0.896, 19.719], [-1.526, 1.802, 19.608], [-5.3, 3.103, 19.544], [-2.26, 5.754, 19.588], [-5.345, -3.162, 20.397], [-2.21, -0.43, 20.41], [-6.102, 0.934, 20.441], [-3.038, 3.591, 20.489], [-7.647, 2.68, 21.289], [-4.591, 5.364, 21.246], [-6.884, -1.335, 21.276], [-3.792, 1.328, 21.32], [-4.697, -0.829, 22.227], [-1.49, 1.726, 22.1], [-5.264, 3.157, 21.974], [-2.293, 5.773, 22.077]]}}], "notes_on_the_results": {"notes": ["the search could add or remove atoms at the chemical potentials given, as if from a reservoir, and the interface energy includes what that gained; had the two crystals been their only source, with pure elements left over, the same cells would give 2.27 J/m², or less if those elements reacted in turn"]}, "run_times": ["structure search with the learned potential PET-MAD (187 atoms): 1,007 s on 16 vCPUs (AMD EPYC).", "r²SCAN relaxation in our DFT code (187 atoms): 198 s on 16 vCPUs (AMD EPYC).", "r²SCAN single point in our DFT code (187 atoms): 1,537 s on 16 vCPUs (AMD EPYC)."]}